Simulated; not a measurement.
{"formula": "CdSnAs2", "space_group": "I-42d", "property": "Mössbauer parameters", "of": {"nucleus": "119Sn"}, "method": {"name": "r²SCAN+rVV10", "program": "dft", "known_error": "In our tests its isomer shifts missed 27 measured ones by 0.12 mm/s on average, and its splittings were typically a quarter off, and too large for tin(II)."}, "notes": ["The parameters are for atoms at rest. The splitting has the sign of eQVzz, for the excited nucleus's tabulated quadrupole moment Q of −132 mb (Stone, IAEA, INDC(NDS)-0833, 2021).", "The isomer shift is against CaSnO₃ or SnO₂, from the density at the nucleus by a straight line that is fitted to measured shifts. How well it ranks similar crystals hasn't been tested.", "Spin–orbit coupling is left out, which can move the gradients at and beside Sn. In our tests it moved some heavy elements' by next to nothing, and Bi's in Bi₂Se₃ by over half."], "caution": "The crystal's structure or ground state is in some doubt; see the notes after the results.", "structure": {"cell": {"a": 6.115, "c": 11.967}, "sites": [["Cd", "4a", 0, 0, 0], ["Sn", "4b", 0, 0, 0.5], ["As", "8d", 0.2541, 0.25, 0.125]], "relaxed_in": "r²SCAN+rVV10", "starting_structure": "a calculated one from the Materials Project"}, "values": {"sites": {"Sn": {"isomer_shift_mm_per_s": 1.8, "quadrupole_splitting_mm_per_s": 0.0, "Vzz_1e21_V_per_m2": 0.049, "asymmetry": 0, "Vzz_axis": "along c"}}}, "ground_state": {"method": "r²SCAN+rVV10", "program": "dft", "energy_above_hull_meV_per_atom": 0, "magnetic_order": "none"}, "notes_on_the_results": {"notes": ["By Löwdin's projections, Sn's valence shell holds 1.30 s and 2.21 p electrons, of which the p orbital along the axis of Vzz holds 0.74 electrons, and the two across it 0.74 each on average. These counts move charge from anions to cations, so they compare only between sites with like neighbours, and to about 0.03 electron. So small an imbalance says little about the gradient. In a few test crystals an s electron was worth about +3.6 mm/s of shift, and a p electron −0.4.", "The remaining notes are on the crystal's structure and ground state.", "The ground state's bands, in r²SCAN+rVV10, touch or overlap only slightly, and that functional can close a real gap."]}, "run_times": {"this_property": ["r²SCAN+rVV10 single point with electric field gradients, 2 runs (8 atoms): 15 s (2,025 k-points) and 17 s (864 k-points) on 16 vCPUs.", "r²SCAN+rVV10 single point (8 atoms, 432 k-points): 44 s on 4 vCPUs (Intel Xeon).", "Together these used 11 vCPU-minutes."]}}